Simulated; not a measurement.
{"formula": "SrY2Si3O10", "space_group": "P-1", "property": "large polarons", "method": {"name": "r²SCAN, by Fröhlich's model and Feynman's solution of it, from the band masses, the Born charges and the vibrations at Γ", "program": "dft", "known_error": "In our tests on six simple semiconductors and halides, the electrons' coupling lay within 20% of the value that follows from measurements in five (listed by Devreese, arXiv:cond-mat/0004497) and was half of it in CuCl (whose measured phonon we took from memory), and holes, edges of d or f bands and compounds of Pb, Bi or Po weren't tested."}, "notes": ["Masses are in electron masses, at the polar phonons' energy from each band edge, and α is the Fröhlich coupling. The model leaves out short-range forces, which can trap a carrier whatever its α.", "Here k is in the reciprocal vectors of the cell that is given.", "The remaining notes are on the crystal's structure and ground state.", "The gap in r²SCAN is typically 20 to 30% too narrow, by our tests."], "structure": {"cell": {"a": 6.763, "b": 6.901, "c": 9.281, "alpha": 72.31, "beta": 86.39, "gamma": 88.05}, "sites": [["Sr", "2i", 0.0977, 0.4057, 0.3179], ["Y", "2i", 0.3406, 0.237, 0.6903], ["Y", "2i", 0.3609, 0.7458, 0.9927], ["Si", "2i", 0.1651, 0.8583, 0.3319], ["Si", "2i", 0.1726, 0.2272, 0.0412], ["Si", "2i", 0.3791, 0.755, 0.6273], ["O", "2i", 0.0303, 0.2781, 0.618], ["O", "2i", 0.0329, 0.7088, 0.0371], ["O", "2i", 0.1153, 0.0855, 0.2195], ["O", "2i", 0.2397, 0.8859, 0.4883], ["O", "2i", 0.2698, 0.5445, 0.7169], ["O", "2i", 0.3184, 0.3994, 0.0656], ["O", "2i", 0.3226, 0.1029, 0.9546], ["O", "2i", 0.3308, 0.7427, 0.2506], ["O", "2i", 0.3862, 0.8945, 0.7404], ["O", "2i", 0.4116, 0.2929, 0.4482]], "relaxed_in": "r²SCAN", "starting_structure": "a measured one from the Crystallography Open Database"}, "values": {"electron_frohlich_coupling": 2.49, "electron_polaron_binding_meV": 161, "electron_polaron_mass_m_e": 0.85, "hole_frohlich_coupling": 10.3, "hole_polaron_binding_meV": null, "hole_polaron_mass_m_e": null, "mean_longitudinal_polar_phonon_meV": 62}, "ground_state": {"method": "r²SCAN", "program": "dft", "energy_above_hull_meV_per_atom": 0, "magnetic_order": "none"}, "notes_on_the_results": {"notes": ["ε∞ is 3.04 and ε₀ is 9.76, and 1/ε∞ − 1/ε₀, as a mean over directions, is 0.226. The longitudinal polar modes that screen most lie between 29 and 134 meV. One mean stands for them only roughly.", "Electrons, at Γ: the conductivity mass is 0.52, and α uses ⟨√m⟩² = 0.51. Summed over the polar modes, α is 2.49, and with a mean phonon of 62 meV the length √(ħ/2mω) is 11.0 Å. The polaron is bound by 161 meV, and its mass is 0.85.", "Holes, at the zone-boundary point k = (0.5, 0.5, 0): the conductivity mass is 7.0, and α uses ⟨√m⟩² = 8.8. Summed over the polar modes, α is 10.30, and with a mean phonon of 63 meV the length √(ħ/2mω) is 2.6 Å. The polaron is bound by 886 meV, and its mass is 2000. With the band's anisotropy, the coupling adds to the polaron's mass, to first order, as α = 15.44 would in a round band. By direction and band, the masses run from about 1.9 to 63 or more, so one mass stands for them only roughly. The polaron's binding and mass count as no value, since so strongly coupled a carrier may well trap itself and hop, which a large polaron's model doesn't describe. Many carriers would lie further from the edge than the band was followed, so the conductivity mass and the polaron's mass are rough.", "Each band within 0.12 eV of an edge is calculated out to 0.4 Å⁻¹ from it, and interpolated smoothly between the calculated directions. The conductivity mass is from the carriers' mean squared speed in those bands, by Boltzmann's weights. Their kT is set to two fifths of the phonons' energy, so that a parabolic band's current would be carried at that energy.", "For the coupling and the range of masses, a band is taken as a parabola in each direction, which understates α and the polaron's mass where it flattens further out. Where it doesn't reach the phonons' energy, the parabola is fitted where it comes nearest to that, and is rough. In the coupling, a split-off band counts by its Boltzmann factor at 300 K, or is left out if it's over 0.04 eV away and flat in some direction. A polaron's mass is the conductivity mass times the factor that Feynman's whole solution gives for the ellipsoid that best fits its band."]}, "run_times": {"this_property": ["r²SCAN DFPT Γ-point phonons, permittivity and Born charges with their ground state (32 atoms, 24 k-points, further k-points of its own for the field's response): 86 s on 16 vCPUs (AMD EPYC).", "r²SCAN single point with band energies, 2 runs (32 atoms, 24 k-points, bands at 189 k-points): 31 to 38 s each on 16 vCPUs (AMD EPYC).", "Together these used 41 vCPU-minutes."]}}